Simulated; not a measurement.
{"formula": "RaCO3", "space_group": "Pnma", "property": "refractive index and optical absorption", "method": {"name": "r²SCAN by independent particles, moved to HSE06's gap, without excitons, local fields, phonons or spin–orbit coupling", "program": "dft", "known_error": "In our tests on 54 crystals with direct gaps over 1.2 eV, it missed the refractive index measured below the gap by 3% on average, while Abbe numbers were about a quarter too high, and absorption near the edge was often only half the measured."}, "notes": ["Local fields, which are strong in a molecule or a molecular ion, would lower the index most along its bonds, and can halve the birefringence, though they hardly changed a carbonate's.", "The onsets share the error of HSE06's gap. In our tests on 19 crystals other than halides to which it gave over 6 eV, HSE06 missed the measured gap, mostly an edge of absorption, by 0.65 eV on average, and was usually too narrow.", "The remaining notes are on the crystal's structure and ground state.", "Nearly all the compounds of Ra from which the hull is built are copies of like elements' compounds, so a missing competing phase is likelier than usual.", "The gap in r²SCAN is typically 20 to 30% too narrow, by our tests."], "values": {"refractive_index_at_long_wavelengths": 1.65, "electronic_permittivity": 2.72, "refractive_index_at_589_nm": 1.66, "refractive_index_at_589_nm_by_polarisation": {"along a": 1.57, "along b": 1.71, "along c": 1.71}, "birefringence_at_long_wavelengths": 0.133, "birefringence_at_589_nm": 0.14, "abbe_number": 66, "onset_of_direct_absorption_at_1_per_μm_eV": 7.18, "onset_above_band_gap_eV": 0.95, "onset_of_direct_absorption_at_10_per_μm_eV": 7.87, "direct_absorption_at_589_nm_per_μm": 0, "efficiency_of_an_ideal_solar_cell_0.5_μm_thick_by_direct_absorption_percent": 0.0}, "structure": {"cell": {"a": 6.639, "b": 5.442, "c": 9.173}, "sites": [["Ra", "4c", 0.2462, 0.25, 0.0837], ["C", "4c", 0.0782, 0.25, 0.7446], ["O", "4c", 0.0842, 0.25, 0.604], ["O", "8d", 0.0783, 0.0446, 0.815]], "relaxed_in": "r²SCAN", "starting_structure": "a guess, made by putting other elements into another crystal's structure, with its cell estimated from like compounds, by learned potentials and a fit to DFT's volumes"}, "ground_state": {"method": "r²SCAN", "program": "dft", "energy_above_hull_meV_per_atom": 0, "magnetic_order": "none"}, "notes_on_the_results": {"notes": ["Every transition is moved up by 1.21 eV, which makes the least direct gap 6.23 eV, as in HSE06. That is also its band gap.", "The transition across r²SCAN's least direct gap, at Γ, is forbidden or nearly so: its Kane energy 2|p|²/m is under 0.01 eV. The first transition at that point whose mean Kane energy is 1 eV or more lies 1.36 eV higher.", "Direct absorption that is under 1 per μm, but can still matter in a thick piece, begins at the least direct gap of 6.23 eV.", "Some polarisation reaches 1 per μm at 6.65 eV, and at 7.84 eV all of them do, a spread of 1.19 eV. By axis, it is first reached at 7.84 eV along a, 6.65 eV along b and 7.32 eV along c.", "Up to 13 eV, the mean ε₂, smoothed by 0.1 eV, has peaks of 3.9 at 8.8 eV and 2.0 at 11.4 eV."]}, "run_times": {"this_property": ["HSE06 single point with band energies (20 atoms, 18 k-points, bands at 6 k-points): 16 s on 32 vCPUs (Intel Xeon).", "r²SCAN single point with independent-particle optics, 2 runs (20 atoms, 48 k-points): 39 s (1 k-point for the optics, 62 empty bands) and 11 min (88 empty bands, k·p interpolation between the k-points) on 4 vCPUs (Intel Xeon).", "Together these used 57 vCPU-minutes."]}}